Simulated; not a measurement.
{"formula": "C12H8Eu2N4O14", "space_group": "C2/c", "property": "magnetic ground state among collinear orders", "method": {"name": "r²SCAN+rVV10", "program": "dft", "known_error": "On compounds whose moments are Eu's in our tests, it told rightly whether a magnet has a net moment or is an antiferromagnet in 40 of 65, gave a net moment to 25 of the 51 antiferromagnets, and gave moments to all 6 that have no magnetic order. Its competing phases and elements may have used any of our builds. Put on one zero, their energies agreed within 0.13 meV per atom in nine of ten, but about one magnetic run in fifty ended in another state."}, "notes": ["The formula unit of a net moment is EuC₆O₇N₂H₄.", "The moments are spins alone, and a site's is that within a sphere whose radius is about 0.4 of its atom's shortest bond.", "r²SCAN puts Eu's filled 4f levels too high, which narrows the gap of a compound of divalent Eu or closes it, and its volume can be 5% too small. It also binds trivalent Eu too weakly, by about 0.6 eV for each Eu atom beyond its usual error, in our test against measurement.", "Beside the open 4f shell of trivalent Ce, Eu or Yb, the gap in r²SCAN+rVV10 usually opens at the 4f levels, and was 4 to 8 times too narrow in our tests on five oxides."], "caution": "Some of these results are doubtful; see the notes after them.", "structure": {"cell": {"a": 21.088, "b": 6.735, "c": 12.999, "beta": 104.47}, "sites": [["Eu", "8f", 0.1491, 0.0638, 0.1198], ["C", "8f", 0.0037, 0.0675, 0.9536], ["C", "8f", 0.0877, 0.4691, 0.2602], ["C", "8f", 0.1302, 0.3886, 0.4273], ["C", "8f", 0.1372, 0.2336, 0.3608], ["C", "8f", 0.1546, 0.4273, 0.5424], ["C", "8f", 0.171, 0.0409, 0.3815], ["O", "8f", 0.0465, 0.101, 0.6187], ["O", "8f", 0.0604, 0.1327, 0.9599], ["O", "8f", 0.1581, 0.3943, 0.0708], ["O", "8f", 0.1711, 0.2845, 0.6063], ["O", "8f", 0.1751, 0.0554, 0.7993], ["O", "8f", 0.1942, 0.0219, 0.9736], ["O", "8f", 0.2366, 0.3972, 0.8092], ["N", "8f", 0.0985, 0.4653, 0.8607], ["N", "8f", 0.1107, 0.2869, 0.2571], ["H", "8f", 0.0643, 0.4403, 0.6929], ["H", "8f", 0.0849, 0.3305, 0.8859], ["H", "8f", 0.2181, 0.3978, 0.7322], ["H", "8f", 0.2167, 0.2753, 0.8292]], "relaxed_in": "r²SCAN+rVV10", "starting_structure": "a measured one from the Crystallography Open Database"}, "values": {"magnetic_order": "ferromagnetic", "kind_of_order_is_decided_in_this_method": false, "net_moment_μB_per_formula_unit": 6.0, "magnetisation_T": 0.31, "site_moments_μB": {"Eu": 5.97}, "list_of_orders": [{"order": "parallel spins", "energy_meV_per_magnetic_atom": 0}, {"order": "spins opposed in all of the Eu–Eu pairs at 5.81 Å, none at 6.34 Å and all at 6.38 Å", "energy_meV_per_magnetic_atom": 0.1}, {"order": "spins opposed in none of the Eu–Eu pairs at 5.81 Å, all at 6.34 Å and none at 6.38 Å", "energy_meV_per_magnetic_atom": 0.2}, {"order": "spins opposed in all of the Eu–Eu pairs at 5.81 Å, all at 6.34 Å and all at 6.38 Å", "energy_meV_per_magnetic_atom": 0.3}]}, "ground_state": {"method": "r²SCAN+rVV10", "program": "dft", "energy_above_hull_meV_per_atom": 109}, "notes_on_the_results": {"notes": ["By their coarse meshes of k-points, the list's energies can be several meV off.", "The lowest orders that were compared lie within 1 meV per magnetic atom of each other, so in this method the crystal would order only below about 10 K, if at all, unless other pairs of spins couple more strongly.", "Its Eu has a moment of about 6 μB, which marks it as trivalent, or nearly so. The real trivalent ion has no moment in its ground state, since its orbital moment, which is left out here, cancels its spin. r²SCAN+rVV10 also puts its one empty majority-spin 4f level at or just above the Fermi level, which closes any real gap or makes it far too narrow.", "The magnetic order is undecided, since the lowest states are too close to rank with confidence. One of them has opposed spins and no net moment, and the values are for another.", "This is the lowest state found from ten collinear starts. The list's distances and energies, per Eu, are from rougher runs with fewer k-points, on the structure relaxed from parallel spins. With the full k-points, and relaxed only where that promised a gain, the best other state lies 0.1 meV per Eu higher. In the rougher runs, an opposed order at +0.9 meV per Eu has a gap in r²SCAN+rVV10 that is 0.06 eV wider than parallel spins'. The list leaves out further states, from +0.4 up."]}}